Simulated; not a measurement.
{"subject": "Diffusion of one Ga adatom on Ru(10-10)", "series": ["Adatoms on Ru(10-10), in which the adatom changes", "Ga adatoms on metals' hcp (10-10) faces, in which the substrate's metal changes"], "substrate": "The cell has Ru₆₄ and one adatom, in 10.76 × 8.49 Å at 90°, and is 23.3 Å high. It was cut from the hcp crystal (a = 2.691 Å in PBEsol, and r²SCAN+rVV10's c/a of 1.577), with close-packed rows along x, and its lowest 24 atoms are held. The clean slab was relaxed in each semilocal method, also from one random shake, which found nothing lower by over 0.02 eV. No other reconstruction was tried, whatever the real face does.", "method": {"PBEsol": "Plane-wave PAW in the DFT code, with a cutoff of 420 eV (the middle of a smooth one), 3 × 4 k-points shifted off Γ, Gaussian smearing of 0.15 eV extrapolated to zero, and a dipole correction. Sites and saddles were run without spin, unless a test of each found a lower magnetic state. Each site and saddle is converged to 0.03 eV/Å on DFT's own forces, and each saddle's DFT curvature along its path is negative or nearly zero, unless a doubt says otherwise. Forces had an SCF tolerance of 1e-6 eV an atom, which is looser than the default. Each energy had the default, and the program's search for lower electronic states. In a magnetic slab that search keeps the order of the slab's moments.", "r²SCAN+rVV10": "Converged in the same way at its own lattice constant (+0.2%), with a cutoff of 450 eV. Its points began at PBEsol's, and it had no search of its own for other sites or paths.", "RPBE": "Converged in the same way at its own lattice constant (+1.6%), with a cutoff of 420 eV. Its points began at PBEsol's, and it had no search of its own for other sites or paths.", "search": "The learned potential PET-MAD-S v1.6.0, corrected to this case's 26 PBEsol points, proposed the structures. From 10 unlike places it found 1 site and traced 2 paths between sites, and 1 exchange with one surface atom, of which DFT followed the lowest if it came within about 0.6 eV of the hops. Every energy here is DFT's, but which sites a saddle joins, and the stability of each point in other directions, rest on that corrected potential. An exchange that DFT didn't follow can still end far below the adatom's lowest site.", "left_out": "The energies have no zero-point or thermal part, and no spin–orbit coupling. The cell is neutral, and the surface has no defects but those named."}, "known_errors": ["Against 87 measured barriers on flat faces, mostly of metals, r²SCAN+rVV10's median error is 26% (0.08 eV), more often too high than too low, which misses our mark of 20%. Between cases that share an adatom or a substrate and differ by over 0.1 eV, it has the right order in 169 of 186 pairs, with a mean error of 47% of the mean difference. The measurements have errors too, and those of different laboratories sometimes differ severalfold. On the 67 that all three have, the median errors are 25% in r²SCAN+rVV10, 26% in PBEsol and 19% in RPBE.", "Against 26 measured adsorption energies of metal atoms, nearly all on metals, r²SCAN+rVV10's median error is 26% (0.53 eV; always guessing the measured median gives 15%), and it binds too strongly in 21. That misses our mark of 10%.", "A harder search from other starts, begun on another potential, was made for 24 random cases of this sort. It changed none of 31 barriers by over 0.03 eV, and 2 more had a value in only one of the searches. Rearranged structures are only met by chance, and it met one over 0.1 eV below the usual search's lowest in 1 of those cases. In one its lowest site was 1.6 eV (20%) higher.", "In 15 random cases on flat metals, two more layers with a finer k-mesh and more vacuum changed barriers by a mean of 0.01 eV (2% of their mean size) and at most 0.03 eV, and adsorption energies by a mean of 0.04 eV (1% or less of their mean size) and at most 0.14 eV. In 1 case the larger cell gave no barrier. In one more the two cells' lowest sites were unlike structures, 2.8 eV apart.", "In 11 random cases on flat metals, a wider cell changed barriers by a mean of 0.01 eV (3% of their mean size) and at most 0.07 eV, and adsorption energies by a mean of 0.04 eV (1% of their mean size) and at most 0.11 eV. In one more the two cells' lowest sites were unlike structures, 1.1 eV apart."], "meanings": "An adsorption energy is from the clean slab and the free atom, and is negative where the atom binds. A barrier for hopping is the highest saddle on the lowest route that was found from the adatom's lowest site to a copy of it, less that site's energy. A structure counts as rearranged, and not as a site, if an atom of the slab has left its place, or if the adatom lies over 2 Å below where it would touch the slab from above (by covalent radii).", "doubts": ["Some of these results are doubtful; see the notes after them."], "energies_eV": {"barrier for hopping, in the easiest direction": {"PBEsol": 0.358, "r²SCAN+rVV10": 0.412, "RPBE": 0.321}, "adsorption energy": {"PBEsol": -4.459, "r²SCAN+rVV10": -4.437, "RPBE": -3.525}}, "not_found": ["PBEsol has no barrier for hopping in any other direction, as it didn't converge on a saddle at the top of the path."], "agreement_between_methods": ["The barrier for hopping spans 0.091 eV among these 3 methods, or 25% of their mean size.", "The adsorption energy spans 0.934 eV among these 3 methods, or 23% of their mean size.", "They agree on the sign of each energy that more than one of them gives."], "rates_per_second": {"about": "At 25, 100, 250 and 400 °C, for crossing one copy of that saddle from the site that its barrier counts from, by transition-state theory with no tunnelling or recrossing. Every method takes PBEsol's prefactors, which treat the adatom alone, on a held slab, as a quantum harmonic oscillator. The prefactors haven't been checked against measurements, and an error of 0.1 eV in a barrier changes a rate 49-fold at 25 °C and 5.6-fold at 400 °C.", "hopping, in the easiest direction": {"prefactor": "8.8e12, 8.8e12, 8.7e12, 8.7e12 (from vibrations of 2.5, 4.0 and 5.2 THz at the site, and 1.0 and 5.7 THz across the saddle)", "PBEsol": "7.9e6, 1.3e8, 3.1e9, 1.8e10", "r²SCAN+rVV10": "9.6e5, 2.4e7, 9.4e8, 7.2e9", "RPBE": "3.3e7, 4.1e8, 7.1e9, 3.4e10", "fastest_over_slowest": "35, 17, 7.5, 4.8"}}, "routes_in_PBEsol": {"barrier for hopping, in the easiest direction": "The route runs along the close-packed rows. On the corrected potential the route has 1 move, of 2.7 Å, and advances by (2.7, 0.0) Å."}, "sites_and_saddles_in_PBEsol": {"lowest site": {"place": "a long bridge, in the trough", "nearest_neighbours_A": "2 Ru at 2.56, 2 Ru at 2.58", "height_over_the_clean_slab's_outermost_atom_A": 1.49, "most_displaced_atom_of_the_slab": "Ru, by 0.06 Å", "adatom's_Bader_charge_e": 0.26, "adatom's_Hirshfeld_moment_muB": 0.0, "change_in_the_work_function_eV": -0.05, "atoms_around_the_adatom_A": "Ga 0.00 0.00 0.00; Ru 0.00 2.11 -1.44; Ru 0.00 -2.11 -1.44; Ru -1.39 0.00 -2.17; Ru 1.39 0.00 -2.17; Ru 2.70 2.13 -1.47; Ru -2.70 2.13 -1.47; Ru 2.70 -2.13 -1.47; Ru -2.70 -2.13 -1.47"}, "saddle of the hop in the easiest direction": {"energy_over_the_lowest_site_eV": 0.358, "place": "a hollow of the trough", "nearest_neighbours_A": "1 Ru at 2.39", "height_over_the_clean_slab's_outermost_atom_A": 1.57, "most_displaced_atom_of_the_slab": "Ru, by 0.17 Å", "adatom's_Bader_charge_e": 0.24, "adatom's_Hirshfeld_moment_muB": 0.0, "change_in_the_work_function_eV": -0.01, "adatom's_rough_share_of_the_motion_along_the_path": 0.96, "atoms_around_the_adatom_A": "Ga 0.00 0.00 0.00; Ru 0.00 -0.01 -2.39; Ru 1.32 2.10 -1.53; Ru -1.32 2.10 -1.53; Ru -1.32 -2.11 -1.53; Ru 1.32 -2.11 -1.53; Ru 2.69 -0.01 -2.22; Ru -2.69 -0.01 -2.22"}}, "clean_surface": {"work_function_eV": {"PBEsol": 4.86, "r²SCAN+rVV10": 4.87, "RPBE": 4.57}, "top_layer's_d_band_centre_from_the_Fermi_level_eV": {"PBEsol": {"Ru": -1.56}}, "largest_Hirshfeld_moment_of_an_atom_muB": {"PBEsol": 0.0, "r²SCAN+rVV10": 0.99, "RPBE": 0.15}}, "free_atom": {"moment_muB": {"PBEsol": 1.0, "r²SCAN+rVV10": 1.0, "RPBE": 1.0}}, "notes_on_the_results": {"doubts": ["For the saddle of the hop in the easiest direction, the program warned in r²SCAN+rVV10 that a lower magnetic order may exist.", "For the lowest site and clean slab, the program warned in RPBE that it couldn't confirm the electronic state as the lowest.", "The clean slab is magnetic in r²SCAN+rVV10 (up to 0.99 μB on an atom) and RPBE (up to 0.15 μB on an atom), but not in PBEsol. That magnetism may be an error of the functional, which its values then carry."]}, "run_times": ["r²SCAN+rVV10 relaxation of a bulk metal in the DFT code (2 atoms): 12 s on 8 vCPUs (AMD EPYC).", "r²SCAN+rVV10 relaxation of a clean slab (64 atoms): 2,455 s on 16 vCPUs (AMD EPYC).", "PBEsol relaxation of a bulk metal in the DFT code (2 atoms): 8 s on 8 vCPUs (AMD EPYC).", "PBEsol relaxation of a clean slab, 2 runs (64 atoms): 76 to 280 s each on 16 vCPUs (AMD EPYC).", "search for sites and paths on the learned potential PET-MAD-S v1.6.0 (65 atoms): 91 s on 8 vCPUs (Intel Xeon).", "PBEsol single points that steer the search in the DFT code, 2 runs (65 atoms): 11 to 23 s each on one H100.", "search for sites and paths on the learned potential PET-MAD-S v1.6.0, corrected to the DFT points so far, 3 runs (65 atoms): 87 to 288 s each on 8 vCPUs (AMD EPYC, Intel Xeon).", "PBEsol points that settle a minimum, and its search for lower states, in the DFT code (65 atoms): 38 s on one H100.", "PBEsol points that settle a saddle, and its search for lower states, in the DFT code, 3 runs (65 atoms): 39 to 88 s each on one H100.", "PBEsol single point of a clean slab, with the search for lower states, in the DFT code (64 atoms): 304 s on 16 vCPUs (AMD EPYC).", "PBEsol states of a free atom in the DFT code (1 atoms): 41 s on 8 vCPUs (AMD EPYC).", "PBEsol single points for the adatom's vibrations in the DFT code, 2 runs (65 atoms): 17 to 33 s each on one H100.", "r²SCAN+rVV10 single point of a clean slab, with the search for lower states, in the DFT code (64 atoms): 448 s on 16 vCPUs (AMD EPYC).", "r²SCAN+rVV10 states of a free atom in the DFT code (1 atoms): 423 s on 8 vCPUs (Intel Xeon).", "r²SCAN+rVV10 points that settle a minimum, and its search for lower states, in the DFT code (65 atoms): 42 s on one H100.", "r²SCAN+rVV10 points that settle a saddle, and its search for lower states, in the DFT code (65 atoms): 61 s on one H100.", "RPBE relaxation of a bulk metal in the DFT code (2 atoms): 8 s on 8 vCPUs (AMD EPYC).", "RPBE relaxation of a clean slab, 2 runs (64 atoms): 275 to 700 s each on 16 vCPUs (AMD EPYC).", "RPBE single point of a clean slab, with the search for lower states, in the DFT code (64 atoms): 971 s on 16 vCPUs (AMD EPYC).", "RPBE states of a free atom in the DFT code (1 atoms): 42 s on 8 vCPUs (AMD EPYC).", "RPBE points that settle a minimum, and its search for lower states, in the DFT code (65 atoms): 59 s on one H100.", "RPBE points that settle a saddle, and its search for lower states, in the DFT code (65 atoms): 55 s on one H100."]}